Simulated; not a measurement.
{"formula": "TiNbVW", "space_group": "F-43m", "property": "plasma frequency and Fermi velocity", "method": {"name": "r²SCAN", "program": "The DFT code and BoltzTraP2 26.3.1", "known_error": "In our tests on 28 metals, its plasma frequencies missed the measured ones by 13% in the median and were mostly too high, most of all in the magnets Fe and FeSn, at 1.7 and 2.6 times the measured."}, "notes": ["BoltzTraP2 interpolated the bands from 120 irreducible k-points. The sums over the Fermi surface are at 300 K, without spin–orbit coupling. The plasma frequency is Drude's, unscreened. All electrons are taken to have one mean free path λ, which isn't calculated. Correlations that make electrons heavier are left out.", "These are the figures of the magnetic order that is given, and can change much with that order.", "The remaining notes are on the crystal's structure and ground state.", "r²SCAN can give a metal moments that are too large, or that the real one lacks, and can choose the wrong order."], "values": {"plasma_frequency_eV": 5.49, "rms_fermi_velocity_1e5_m_per_s": 4.61, "resistivity_times_mean_free_path_1e-16_ohm_m2": 8.87, "spin_polarisation_of_current_percent": 22}, "structure": {"cell": {"a": 6.381}, "sites": [["Ti", "4a", 0, 0, 0], ["Nb", "4c", 0.25, 0.25, 0.25], ["V", "4d", 0.75, 0.75, 0.75], ["W", "4b", 0.5, 0.5, 0.5]], "relaxed_in": "r²SCAN", "starting_structure": "a calculated one from the Alexandria database"}, "ground_state": {"method": "r²SCAN", "program": "dft", "energy_above_hull_meV_per_atom": 73, "magnetic_order": "ferromagnetic"}, "notes_on_the_results": {"notes": ["The mean plasma frequency is 4.28 eV for the majority spin and 3.44 eV for the minority spin, which add in squares. In these sums the two spins have 0.30 and 0.58 states per eV and atom, with root-mean-square velocities of 6.19 and 3.54 × 10⁵ m/s. With one relaxation time, the current's spin polarisation is 22%, in favour of the majority spin."]}, "run_times": {"this_property": ["r²SCAN single point with band energies, 2 runs (4 atoms, 3,456 k-points, spin-polarised): 21 s (bands at 47 k-points) and 24 s (bands at 120 k-points) on 4 vCPUs (AMD EPYC).", "r²SCAN single point with band energies (4 atoms, 3,456 k-points, bands at 320 k-points, spin-polarised): 13 s on 16 vCPUs (AMD EPYC).", "BoltzTraP2, band interpolation and Boltzmann transport, 2 runs (4 atoms, 10 bands): 18 s (47 irreducible k-points) and 18 s (120 irreducible k-points) on 4 vCPUs (Intel Xeon).", "Together these used 8.9 vCPU-minutes."]}}